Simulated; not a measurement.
{"formula": "Rb2USe2Br2", "space_group": "I4/mmm", "property": "magnetic ground state among collinear orders", "method": {"name": "r²SCAN+rVV10", "program": "dft", "known_error": "On compounds of Ce, Yb and the actinides in our tests, it told rightly whether a magnet has a net moment or is an antiferromagnet in 29 of 41, and gave moments to 30 of 43 that have no magnetic order. Its competing phases and elements may have used any of our builds. Put on one zero, their energies agreed within 0.13 meV per atom in nine of ten, but about one magnetic run in fifty ended in another state."}, "notes": ["The moments are spins alone, and a site's is that within a sphere whose radius is about 0.4 of its atom's shortest bond.", "The values with spin–orbit coupling rest on a further run, with no atom moved and the spins started along c. All the others leave it out. A small change in an actinide's spin doesn't show that the coupling matters little.", "A partly filled 5f shell has several states in r²SCAN, and a calculation can end in one that is up to 0.1 eV per atom above the lowest, with another gap and another ranking of the magnetic orders.", "The moments on uranium are the spins alone, without the orbital moment, which opposes the spin and is usually as large or larger. The real moments on uranium, and their order, may be quite different, or they may vanish.", "r²SCAN puts the filled 5f levels of uranium too high and the empty ones too low, so the real gap may be much wider than r²SCAN's.", "With spin–orbit coupling a gap in r²SCAN+rVV10 is usually too narrow, so it needn't be nearer the real one than the gap without."], "caution": "Some of these results are doubtful; see the notes after them.", "structure": {"cell": {"a": 5.506, "c": 17.242}, "sites": [["Rb", "4e", 0, 0, 0.3648], ["U", "2a", 0, 0, 0], ["Se", "4c", 0, 0.5, 0], ["Br", "4e", 0, 0, 0.1681]], "relaxed_in": "r²SCAN+rVV10", "starting_structure": "a calculated one from the Alexandria database"}, "values": {"magnetic_order": "antiferromagnetic", "kind_of_order_is_decided_in_this_method": true, "net_moment_μB_per_formula_unit": 0.0, "site_moments_μB": {"U": [1.97, -1.97], "Se": [0.06, -0.06, 0.0]}, "with_spin_orbit": {"sizes_of_spin_moments_μB": {"U": 1.81}}, "without_it_on_the_same_k_points": {"sizes_of_spin_moments_μB": {"U": 1.97}}, "list_of_orders_from_another_structure_or_filling": [{"order": "the ground state's order (spins opposed in half of the U–U pairs at 5.49 Å and half at 9.49 Å)", "energy_meV_per_magnetic_atom": -79}, {"order": "spins opposed in all of the U–U pairs at 5.49 Å and half at 9.49 Å", "energy_meV_per_magnetic_atom": -7.6}, {"order": "parallel spins", "energy_meV_per_magnetic_atom": 0}, {"order": "spins opposed in none of the U–U pairs at 5.49 Å and all at 9.49 Å", "energy_meV_per_magnetic_atom": 0.3}]}, "ground_state": {"method": "r²SCAN+rVV10", "program": "dft", "energy_above_hull_meV_per_atom": 66}, "notes_on_the_results": {"notes": ["By their coarse meshes of k-points, the list's energies can be several meV off.", "Spins are opposed in half of the U–U pairs at 5.51 Å and in all at 7.79 Å. The spins form alternating (101) layers, 5.2 Å apart. The pairs that Se bridges at over 140° are U–Se–U at 5.51 Å (180°), half opposed.", "This is the lowest state found from five collinear starts. The list's distances and energies, per U, are from rougher runs with fewer k-points, on the structure to which parallel spins first relaxed. With the two compared states relaxed and with the full k-points, this state lies 3.1 meV per U below parallel spins. The list leaves out the state without moments, which lies at +1287. In the list, the states at 0 and +0.3 are metals.", "Parallel spins gain 79 meV per U by a distortion that changes the crystal's symmetry, to which an opposed order led, and the comparison allows for that. Much of that gain may come from another filling of the f orbitals, and not from the atoms' moves.", "In its magnetic order, a distortion strains the crystal by up to 0.4% and shifts atoms by up to 0.03 Å, which is averaged out in the structure that is given.", "The list is from before parallel spins gained 79 meV per U, so its differences hold much of that gain, and aren't couplings of the spins."]}}